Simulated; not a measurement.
{"formula": "AgZn3", "space_group": "Pmm2", "property": "plasma frequency and Fermi velocity", "method": {"name": "r²SCAN", "program": "The DFT code and BoltzTraP2 26.3.1", "known_error": "In our tests on 28 metals, its plasma frequencies missed the measured ones by 13% in the median and were mostly too high, most of all in the magnets Fe and FeSn, at 1.7 and 2.6 times the measured."}, "notes": ["BoltzTraP2 interpolated the bands from 1344 irreducible k-points. The sums over the Fermi surface are at 300 K, without spin–orbit coupling. The plasma frequency is Drude's, unscreened. All electrons are taken to have one mean free path λ, which isn't calculated. Correlations that make electrons heavier are left out."], "structure": {"cell": {"a": 2.83, "b": 4.357, "c": 4.818}, "sites": [["Ag", "1a", 0, 0, 0], ["Zn", "1b", 0, 0.5, 0.3383], ["Zn", "1c", 0.5, 0, 0.4975], ["Zn", "1d", 0.5, 0.5, 0.8252]], "relaxed_in": "r²SCAN", "starting_structure": "a calculated one from the Alexandria database"}, "values": {"plasma_frequency_eV": 8.71, "rms_fermi_velocity_1e5_m_per_s": 14.4, "resistivity_times_mean_free_path_1e-16_ohm_m2": 9.55, "lowest_plasma_frequency_eV": 8.55, "highest_plasma_frequency_eV": 8.81, "resistivity_times_mean_free_path_along_best_axis_1e-16_ohm_m2": 9.48, "resistivity_times_mean_free_path_along_worst_axis_1e-16_ohm_m2": 9.68}, "ground_state": {"method": "r²SCAN", "program": "dft", "energy_above_hull_meV_per_atom": 8, "magnetic_order": "none"}, "notes_on_the_results": {"notes": ["The plasma frequency is 8.81 eV along b, 8.76 along c and 8.55 along a, with a root mean square of 8.71. On their own k-mesh, these sums have 0.21 states per eV and atom at the Fermi level.", "The resistivity times λ is 9.48 × 10⁻¹⁶ Ω m² along b, 9.48 along c and 9.68 along a, with a harmonic mean of 9.55."]}, "run_times": {"this_property": ["r²SCAN single point with band energies, 4 runs (4 atoms, 672 k-points): from 22 s (bands at 320 k-points) to 26 s (bands at 208 k-points) on 4 vCPUs (Intel Xeon), summing to 94 s.", "r²SCAN single point with band energies (4 atoms, 672 k-points, bands at 1,344 k-points): 8 s on 16 vCPUs (AMD EPYC).", "BoltzTraP2, band interpolation and Boltzmann transport, 3 runs (4 atoms, 4 bands): from 6 s (208 irreducible k-points) to 11 s (1,344 irreducible k-points) on 4 vCPUs (AMD EPYC), summing to 24 s.", "Together these used 10 vCPU-minutes."]}}